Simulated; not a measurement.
{"formula": "Ce4NpO10", "space_group": "I4/mmm", "property": "refractive index and optical absorption", "method": {"name": "r²SCAN by independent particles, moved to HSE06's gap, without excitons, local fields, phonons or spin–orbit coupling", "program": "dft", "known_error": "In our test on PbTe, whose gap spin–orbit coupling nearly closes, this method falsely made it a solar cell of 28% efficiency."}, "notes": ["Spin–orbit coupling, which is left out, splits a partly filled f shell, and may change the gap and this spectrum markedly.", "The onsets share the error of HSE06's gap. We have no test on such magnets, and in our tests on four magnetic dioxides of actinides HSE06 missed the measured gap by 0.3 eV on average.", "Coordinates of k are in the reciprocal axes of the conventional cell.", "The remaining notes are on the crystal's structure and ground state.", "A partly filled 5f shell has several states in r²SCAN, and a calculation can end in one that is up to 0.1 eV per atom above the lowest, with another gap and another ranking of the magnetic orders.", "The ground state's moments on neptunium are the spins alone, without the orbital moments that spin–orbit coupling brings. The real moments on neptunium, and their order, may be quite different, or they may vanish.", "r²SCAN puts the filled 5f levels of neptunium too high and the empty ones too low, so the real gap may be much wider than r²SCAN's, as it was by 1.5 to 2 eV in our tests of three dioxides.", "The ground state's two gaps alone don't show whether spin–orbit coupling has inverted the bands.", "With spin–orbit coupling a gap in r²SCAN is usually too narrow, unless the bands are inverted, so it needn't be nearer the real one than the gap without.", "r²SCAN can choose the wrong magnetic order, or give one to a crystal that really has none."], "caution": "Some of these results are doubtful; see the notes after them.", "values": {"refractive_index_at_long_wavelengths": 2.39, "electronic_permittivity": 5.73, "refractive_index_at_589_nm": 2.72, "refractive_index_at_589_nm_by_polarisation": {"across c": 2.65, "along c": 2.87}, "birefringence_at_long_wavelengths": 0.043, "birefringence_at_589_nm": 0.219, "abbe_number": null, "onset_of_direct_absorption_at_1_per_μm_eV": 2.06, "onset_above_band_gap_eV": 0.08, "onset_of_direct_absorption_at_10_per_μm_eV": 2.48, "direct_absorption_at_589_nm_per_μm": 2.1, "efficiency_of_an_ideal_solar_cell_0.5_μm_thick_by_direct_absorption_percent": 19.8}, "structure": {"cell": {"a": 3.843, "c": 27.166}, "sites": [["Ce", "4e", 0, 0, 0.2], ["Ce", "4e", 0, 0, 0.4], ["Np", "2a", 0, 0, 0], ["O", "4d", 0, 0.5, 0.25], ["O", "8g", 0, 0.5, 0.0493], ["O", "8g", 0, 0.5, 0.1499]], "relaxed_in": "r²SCAN", "starting_structure": "a guess, made by putting other elements into another crystal's structure, and relaxing or resizing it with learned potentials"}, "ground_state": {"method": "r²SCAN", "program": "dft", "energy_above_hull_meV_per_atom": 1, "magnetic_order": "ferromagnetic", "kind_of_order_is_decided_in_this_method": false}, "notes_on_the_results": {"notes": ["Spin–orbit coupling takes much of r²SCAN's gap, so this spectrum, which lacks it, may be far from the real one.", "Every transition is moved up by 1.71 eV, which makes the least direct gap 2.05 eV, as in HSE06. The band gap in HSE06 is 1.98 eV, and without phonons nothing is absorbed between the two.", "The transition across r²SCAN's least direct gap, at the zone-boundary point k = (0.5, 0.5, 0.5), is forbidden or nearly so: its Kane energy 2|p|²/m is under 0.01 eV. The first transition at that point whose mean Kane energy is 1 eV or more lies 2.82 eV higher.", "Some polarisation reaches 1 per μm at 2.05 eV, and at 2.16 eV all of them do, a spread of 0.11 eV. By axis, it is first reached at 2.16 eV across c and 2.05 eV along c.", "Up to 9 eV, the mean ε₂, smoothed by 0.1 eV, has peaks of 2.3 at 2.6 eV, 0.56 at 3.4 eV and 8.8 at 4.6 eV.", "Light of 589 nm lies above the direct gap, so the index there is the real part of a complex one, which we haven't tested and which can change fast with the wavelength. The mean index rises by 0.0350 from 656 to 486 nm, for an Abbe number of 49.0, which doesn't count, since the crystal absorbs at or near those wavelengths.", "Sunlight (AM1.5G) offers 15.1 mA/cm² above the band gap of 1.98 eV, of which a film 500 nm thick on a mirror, with no reflection at its front, absorbs 12.8 by direct transitions. With only the radiative loss of a perfect absorber with that gap, a film's efficiency would be 19.8%. That is as uncertain as the absorption near the edge.", "The shift exceeds the gap that it corrects, so the strength of the absorption near the edge is uncertain. Where that absorption is strong, the index is uncertain too, even at long wavelengths. In a magnet one shift for all transitions is crude, and those within an ion's own shell, which colour many such crystals, are missing. With Np, spin–orbit coupling could lower the edge by anything from almost nothing to about 1.2 eV, and no value from this spectrum is corrected for that. If p, d or f levels of Np form a band edge, spin–orbit coupling mixes them, which can brighten a weak or forbidden transition, though not one that parity forbids, and can shrink the spread between polarisations. r²SCAN misplaces the f levels of Ce and Np, so the transitions from or to them are unreliable.", "The remaining notes are on the crystal's structure and ground state.", "The magnetic order is undecided, since the lowest states are too close to rank with confidence.", "The magnetic order is in doubt, since the runs that ranked the orders may have filled the orbitals differently."]}, "run_times": {"this_property": ["HSE06 single point with band energies, 2 runs (15 atoms, 49 k-points, bands at 7 k-points, spin-polarised): 5.4 to 6.2 min each on 16 vCPUs (Intel Xeon).", "PBEsol+U single point, 2 runs (15 atoms, 25 k-points, spin-polarised): 31 to 37 s each on 4 vCPUs (Intel Xeon).", "PBEsol+U search for the lowest filling of the orbitals (15 atoms, 25 k-points, spin-polarised, light settings): 3.4 min on 4 vCPUs (Intel Xeon).", "r²SCAN single point with independent-particle optics, 2 runs (15 atoms, 200 k-points, spin-polarised): 4.8 min (1 k-point for the optics, 78 empty bands) and 51 min (105 empty bands, k·p interpolation between the k-points) on 4 vCPUs (Intel Xeon).", "Together these used 7.1 vCPU-hours."]}}